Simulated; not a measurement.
{"formula": "HfZr2Fe4As4", "space_group": "Pm", "property": "altermagnetism and spin splitting", "method": {"name": "r²SCAN", "program": "dft", "known_error": "Its classing of a given order agreed with a second analysis for all 137 antiferromagnets in our tests, so it is as sure as the calculated order and structure."}, "notes": ["These values belong to the calculated collinear order, which may well not be the real one, and another order would have others.", "In the calculated order, spins are parallel out to 3.71 Å, and opposed in all of the Fe1–Fe2 pairs at 4.33 Å and in none of the Fe3–Fe4 pairs at 4.47 Å. An element's sites are numbered as they come in the structure. The real crystal's pattern can be another.", "The values leave out spin–orbit coupling.", "The remaining notes are on the crystal's structure and ground state.", "r²SCAN puts the magnetic metals Cr, Fe and Co too low in energy beside many of their compounds, so one that has been made can seem unstable, most of all where that element is among its competing phases.", "r²SCAN can give a metal moments that are too large, or that the real one lacks, and can choose the wrong order."], "structure": {"cell": {"a": 6.518, "b": 3.711, "c": 7.62, "beta": 89.78}, "sites": [["Hf", "1a", 0, 0, 0], ["Zr", "1a", 0.4914, 0, 0.843], ["Zr", "1b", 0.5865, 0.5, 0.4952], ["Fe", "1a", 0.4396, 0, 0.2279], ["Fe", "1a", 0.9191, 0, 0.6187], ["Fe", "1b", 0.1767, 0.5, 0.7201], ["Fe", "1b", 0.6712, 0.5, 0.1244], ["As", "1a", 0.2767, 0, 0.5204], ["As", "1a", 0.8181, 0, 0.3074], ["As", "1b", 0.2906, 0.5, 0.0545], ["As", "1b", 0.7988, 0.5, 0.8105]], "relaxed_in": "r²SCAN", "starting_structure": "a calculated one from the Open Quantum Materials Database"}, "values": {"is_altermagnet": false, "largest_spin_moment_within_a_sphere_μB": 2.63}, "ground_state": {"method": "r²SCAN", "program": "dft", "energy_above_hull_meV_per_atom": 95, "magnetic_order": "antiferromagnetic"}, "notes_on_the_results": {"notes": ["It isn't an altermagnet, since a translation takes one spin's atoms to the other's, which makes the two spins' bands the same at every k-point. None of the orders that were searched is one."]}}